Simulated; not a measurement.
{"series": "dissociative adsorption, as the crystal changes (reaction: AsH₃(g) → AsH₂* + H*; face: (110); cover of the other sites: none; site: two bonded surface atoms)", "what_changes": "the crystal", "about": "These values are gathered from the members' own records, and the series may have further members that aren't given here. A pair of members is compared in the methods that have both. The methods disagree on it if two put it in opposite orders, each by more than any stated margin, and it's otherwise too close to tell if one is within that margin. Signs are counted likewise. A percentage is null where the mean size is within the margin. Agreement between methods doesn't show that they're right.", "quantities": [{"quantity": "the barrier from the lowest earlier minimum on the surface to the saddle, in eV", "methods_and_checks": ["Plane-wave PAW DFT on slabs in the DFT code, with no zero-point terms. A learned potential proposed the structures, r²SCAN+rVV10 converged them, and any other method is a single point on those. This sort of step missed our check against measurements. Against 3 measured activation energies of hydrides' and HCl's sticking on Si(001) and Ge(001), with zero-point terms added and the lowest of our mechanisms for each, r²SCAN+rVV10 was off by 0.33 eV on average (98% of their mean size), and too low in each. On the same structures the error was 0.26 eV (77%) in HSE06-D3(BJ), 0.21 eV (62%) in rev-vdW-DF2, 0.19 eV (57%) in RPBE. An apparent activation energy of sticking is only a rough measure of the saddle's energy from the gas. RPBE has no dispersion term, so can put a state that dispersion binds, as it does a large adsorbed molecule, far too high. The methods' agreement is therefore also counted without it."], "members": [{"member": "AlAs, at two bonded surface atoms (bare Al and bare As)", "note": "Its own record lists a doubt.", "r²SCAN+rVV10": 1.11, "HSE06-D3(BJ)": 1.2, "rev-vdW-DF2": 0.99, "RPBE": 1.01, "ωB97M-V": 1.44}, {"member": "AlSb, at two bonded surface atoms (bare Al and bare Sb)", "note": "Its own record lists a doubt. Its reaction energy is for the product in which AsH₂ goes to the Sb atom and H to the Al atom, and its other values are for a path on which AsH₂ goes to the Al atom and H to the Sb atom.", "r²SCAN+rVV10": 0.99, "HSE06-D3(BJ)": 1.1, "rev-vdW-DF2": 0.86, "RPBE": 0.88, "ωB97M-V": 1.33}, {"member": "Al₀.₅Ga₀.₅As, at two bonded surface atoms (bare Ga and bare As)", "r²SCAN+rVV10": 1.21, "HSE06-D3(BJ)": 1.26, "rev-vdW-DF2": 1.17, "RPBE": 1.19, "ωB97M-V": 1.54}, {"member": "GaAs, at two bonded surface atoms (bare Ga and bare As)", "r²SCAN+rVV10": 1.19, "HSE06-D3(BJ)": 1.25, "rev-vdW-DF2": 1.16, "RPBE": 1.17, "ωB97M-V": 1.52}, {"member": "GaSb, at two bonded surface atoms (bare Ga and bare Sb)", "note": "Its reaction energy is for the product in which AsH₂ goes to the Sb atom and H to the Ga atom, and its other values are for a path on which AsH₂ goes to the Ga atom and H to the Sb atom.", "r²SCAN+rVV10": 1.07, "HSE06-D3(BJ)": 1.15, "rev-vdW-DF2": 0.96, "RPBE": 0.99, "ωB97M-V": 1.38}, {"member": "InAs, at two bonded surface atoms (bare In and bare As)", "r²SCAN+rVV10": 1.19, "HSE06-D3(BJ)": 1.24, "rev-vdW-DF2": 1.15, "RPBE": 1.17, "ωB97M-V": 1.52}, {"member": "InSb, at two bonded surface atoms (bare In and bare Sb)", "r²SCAN+rVV10": 1.2, "HSE06-D3(BJ)": 1.3, "rev-vdW-DF2": 1.09, "RPBE": 1.12, "ωB97M-V": 1.54}, {"member": "In₀.₅Ga₀.₅As, at two bonded surface atoms (bare Ga and bare As)", "r²SCAN+rVV10": 1.14, "HSE06-D3(BJ)": 1.2, "rev-vdW-DF2": 1.04, "RPBE": 1.1, "ωB97M-V": 1.49}, {"member": "In₀.₅Ga₀.₅P, at two bonded surface atoms (bare Ga and bare P)", "r²SCAN+rVV10": 1.03, "HSE06-D3(BJ)": 1.08, "rev-vdW-DF2": 0.99, "RPBE": 0.98, "ωB97M-V": 1.37}], "agreement": {"margin": 0.03, "all methods but RPBE": {"on_each_member's_sign": {"agree": 9, "disagree": 0}, "on_each_pair's_order": {"agree": 23, "disagree": 3, "too_close_to_tell": 10}}, "all methods": {"on_each_member's_sign": {"agree": 9, "disagree": 0}, "on_each_pair's_order": {"agree": 22, "disagree": 3, "too_close_to_tell": 11}}, "HSE06-D3(BJ) against r²SCAN+rVV10": {"on_each_member's_sign": {"agree": 9, "disagree": 0}, "on_each_pair's_order": {"agree": 28, "disagree": 0, "too_close_to_tell": 8}, "mean_difference": 0.0722, "mean_absolute_difference_as_percent_of_the_mean_size": 6.4, "mean_absolute_difference_in_changes_between_members_as_percent_of_their_mean_size": 28.7}, "rev-vdW-DF2 against r²SCAN+rVV10": {"on_each_member's_sign": {"agree": 9, "disagree": 0}, "on_each_pair's_order": {"agree": 26, "disagree": 0, "too_close_to_tell": 10}, "mean_difference": -0.08, "mean_absolute_difference_as_percent_of_the_mean_size": 7.1, "mean_absolute_difference_in_changes_between_members_as_percent_of_their_mean_size": 49.7}, "ωB97M-V against r²SCAN+rVV10": {"on_each_member's_sign": {"agree": 9, "disagree": 0}, "on_each_pair's_order": {"agree": 26, "disagree": 0, "too_close_to_tell": 10}, "mean_difference": 0.333, "mean_absolute_difference_as_percent_of_the_mean_size": 29.6, "mean_absolute_difference_in_changes_between_members_as_percent_of_their_mean_size": 12.9}, "RPBE against r²SCAN+rVV10": {"on_each_member's_sign": {"agree": 9, "disagree": 0}, "on_each_pair's_order": {"agree": 25, "disagree": 0, "too_close_to_tell": 11}, "mean_difference": -0.0578, "mean_absolute_difference_as_percent_of_the_mean_size": 5.1, "mean_absolute_difference_in_changes_between_members_as_percent_of_their_mean_size": 44.4}}}, {"quantity": "the largest rise on the whole way from the reactants to the products, any desorption included, in eV", "methods_and_checks": ["Plane-wave PAW DFT on slabs in the DFT code, with no zero-point terms. A learned potential proposed the structures, r²SCAN+rVV10 converged them, and any other method is a single point on those. This sort of step missed our check against measurements. Against 3 measured activation energies of hydrides' and HCl's sticking on Si(001) and Ge(001), with zero-point terms added and the lowest of our mechanisms for each, r²SCAN+rVV10 was off by 0.33 eV on average (98% of their mean size), and too low in each. On the same structures the error was 0.26 eV (77%) in HSE06-D3(BJ), 0.21 eV (62%) in rev-vdW-DF2, 0.19 eV (57%) in RPBE. An apparent activation energy of sticking is only a rough measure of the saddle's energy from the gas. RPBE has no dispersion term, so can put a state that dispersion binds, as it does a large adsorbed molecule, far too high. The methods' agreement is therefore also counted without it."], "members": [{"member": "AlAs, at two bonded surface atoms (bare Al and bare As)", "note": "Its own record lists a doubt.", "r²SCAN+rVV10": 1.11, "HSE06-D3(BJ)": 1.2, "rev-vdW-DF2": 0.99, "RPBE": 1.01, "ωB97M-V": 1.44}, {"member": "AlSb, at two bonded surface atoms (bare Al and bare Sb)", "note": "Its own record lists a doubt. Its reaction energy is for the product in which AsH₂ goes to the Sb atom and H to the Al atom, and its other values are for a path on which AsH₂ goes to the Al atom and H to the Sb atom.", "r²SCAN+rVV10": 0.99, "HSE06-D3(BJ)": 1.1, "rev-vdW-DF2": 0.86, "RPBE": 0.88, "ωB97M-V": 1.33}, {"member": "Al₀.₅Ga₀.₅As, at two bonded surface atoms (bare Ga and bare As)", "r²SCAN+rVV10": 1.21, "HSE06-D3(BJ)": 1.26, "rev-vdW-DF2": 1.17, "RPBE": 1.19, "ωB97M-V": 1.54}, {"member": "GaAs, at two bonded surface atoms (bare Ga and bare As)", "r²SCAN+rVV10": 1.19, "HSE06-D3(BJ)": 1.25, "rev-vdW-DF2": 1.16, "RPBE": 1.17, "ωB97M-V": 1.52}, {"member": "GaSb, at two bonded surface atoms (bare Ga and bare Sb)", "note": "Its reaction energy is for the product in which AsH₂ goes to the Sb atom and H to the Ga atom, and its other values are for a path on which AsH₂ goes to the Ga atom and H to the Sb atom.", "r²SCAN+rVV10": 1.07, "HSE06-D3(BJ)": 1.15, "rev-vdW-DF2": 0.96, "RPBE": 0.99, "ωB97M-V": 1.38}, {"member": "InAs, at two bonded surface atoms (bare In and bare As)", "r²SCAN+rVV10": 1.19, "HSE06-D3(BJ)": 1.24, "rev-vdW-DF2": 1.15, "RPBE": 1.17, "ωB97M-V": 1.52}, {"member": "InSb, at two bonded surface atoms (bare In and bare Sb)", "r²SCAN+rVV10": 1.2, "HSE06-D3(BJ)": 1.3, "rev-vdW-DF2": 1.09, "RPBE": 1.12, "ωB97M-V": 1.54}, {"member": "In₀.₅Ga₀.₅As, at two bonded surface atoms (bare Ga and bare As)", "r²SCAN+rVV10": 1.14, "HSE06-D3(BJ)": 1.2, "rev-vdW-DF2": 1.04, "RPBE": 1.1, "ωB97M-V": 1.49}, {"member": "In₀.₅Ga₀.₅P, at two bonded surface atoms (bare Ga and bare P)", "r²SCAN+rVV10": 1.03, "HSE06-D3(BJ)": 1.08, "rev-vdW-DF2": 0.99, "RPBE": 0.98, "ωB97M-V": 1.37}], "agreement": {"margin": 0.03, "all methods but RPBE": {"on_each_member's_sign": {"agree": 9, "disagree": 0}, "on_each_pair's_order": {"agree": 23, "disagree": 3, "too_close_to_tell": 10}}, "all methods": {"on_each_member's_sign": {"agree": 9, "disagree": 0}, "on_each_pair's_order": {"agree": 22, "disagree": 3, "too_close_to_tell": 11}}, "HSE06-D3(BJ) against r²SCAN+rVV10": {"on_each_member's_sign": {"agree": 9, "disagree": 0}, "on_each_pair's_order": {"agree": 28, "disagree": 0, "too_close_to_tell": 8}, "mean_difference": 0.0722, "mean_absolute_difference_as_percent_of_the_mean_size": 6.4, "mean_absolute_difference_in_changes_between_members_as_percent_of_their_mean_size": 28.7}, "rev-vdW-DF2 against r²SCAN+rVV10": {"on_each_member's_sign": {"agree": 9, "disagree": 0}, "on_each_pair's_order": {"agree": 26, "disagree": 0, "too_close_to_tell": 10}, "mean_difference": -0.08, "mean_absolute_difference_as_percent_of_the_mean_size": 7.1, "mean_absolute_difference_in_changes_between_members_as_percent_of_their_mean_size": 49.7}, "ωB97M-V against r²SCAN+rVV10": {"on_each_member's_sign": {"agree": 9, "disagree": 0}, "on_each_pair's_order": {"agree": 26, "disagree": 0, "too_close_to_tell": 10}, "mean_difference": 0.333, "mean_absolute_difference_as_percent_of_the_mean_size": 29.6, "mean_absolute_difference_in_changes_between_members_as_percent_of_their_mean_size": 12.9}, "RPBE against r²SCAN+rVV10": {"on_each_member's_sign": {"agree": 9, "disagree": 0}, "on_each_pair's_order": {"agree": 25, "disagree": 0, "too_close_to_tell": 11}, "mean_difference": -0.0578, "mean_absolute_difference_as_percent_of_the_mean_size": 5.1, "mean_absolute_difference_in_changes_between_members_as_percent_of_their_mean_size": 44.4}}}, {"quantity": "the saddle's energy from the gas, in eV", "methods_and_checks": ["Plane-wave PAW DFT on slabs in the DFT code, with no zero-point terms. A learned potential proposed the structures, r²SCAN+rVV10 converged them, and any other method is a single point on those. This sort of step missed our check against measurements. Against 3 measured activation energies of hydrides' and HCl's sticking on Si(001) and Ge(001), with zero-point terms added and the lowest of our mechanisms for each, r²SCAN+rVV10 was off by 0.33 eV on average (98% of their mean size), and too low in each. On the same structures the error was 0.26 eV (77%) in HSE06-D3(BJ), 0.21 eV (62%) in rev-vdW-DF2, 0.19 eV (57%) in RPBE. An apparent activation energy of sticking is only a rough measure of the saddle's energy from the gas. RPBE has no dispersion term, so can put a state that dispersion binds, as it does a large adsorbed molecule, far too high. The methods' agreement is therefore also counted without it."], "members": [{"member": "AlAs, at two bonded surface atoms (bare Al and bare As)", "note": "Its own record lists a doubt.", "r²SCAN+rVV10": 0.29, "HSE06-D3(BJ)": 0.19, "rev-vdW-DF2": 0.32, "RPBE": 0.78, "ωB97M-V": 0.61}, {"member": "AlSb, at two bonded surface atoms (bare Al and bare Sb)", "note": "Its own record lists a doubt. Its reaction energy is for the product in which AsH₂ goes to the Sb atom and H to the Al atom, and its other values are for a path on which AsH₂ goes to the Al atom and H to the Sb atom.", "r²SCAN+rVV10": 0.19, "HSE06-D3(BJ)": 0.09, "rev-vdW-DF2": 0.22, "RPBE": 0.65, "ωB97M-V": 0.52}, {"member": "Al₀.₅Ga₀.₅As, at two bonded surface atoms (bare Ga and bare As)", "r²SCAN+rVV10": 0.54, "HSE06-D3(BJ)": 0.41, "rev-vdW-DF2": 0.66, "RPBE": 1.14, "ωB97M-V": 0.86}, {"member": "GaAs, at two bonded surface atoms (bare Ga and bare As)", "r²SCAN+rVV10": 0.53, "HSE06-D3(BJ)": 0.41, "rev-vdW-DF2": 0.66, "RPBE": 1.14, "ωB97M-V": 0.86}, {"member": "GaSb, at two bonded surface atoms (bare Ga and bare Sb)", "note": "Its reaction energy is for the product in which AsH₂ goes to the Sb atom and H to the Ga atom, and its other values are for a path on which AsH₂ goes to the Ga atom and H to the Sb atom.", "r²SCAN+rVV10": 0.43, "HSE06-D3(BJ)": 0.33, "rev-vdW-DF2": 0.48, "RPBE": 0.95, "ωB97M-V": 0.72}, {"member": "InAs, at two bonded surface atoms (bare In and bare As)", "r²SCAN+rVV10": 0.6, "HSE06-D3(BJ)": 0.49, "rev-vdW-DF2": 0.7, "RPBE": 1.13, "ωB97M-V": 0.9}, {"member": "InSb, at two bonded surface atoms (bare In and bare Sb)", "r²SCAN+rVV10": 0.66, "HSE06-D3(BJ)": 0.57, "rev-vdW-DF2": 0.66, "RPBE": 1.09, "ωB97M-V": 0.95}, {"member": "In₀.₅Ga₀.₅As, at two bonded surface atoms (bare Ga and bare As)", "r²SCAN+rVV10": 0.53, "HSE06-D3(BJ)": 0.43, "rev-vdW-DF2": 0.57, "RPBE": 1.05, "ωB97M-V": 0.85}, {"member": "In₀.₅Ga₀.₅P, at two bonded surface atoms (bare Ga and bare P)", "r²SCAN+rVV10": 0.38, "HSE06-D3(BJ)": 0.26, "rev-vdW-DF2": 0.47, "RPBE": 0.93, "ωB97M-V": 0.72}], "agreement": {"margin": 0.03, "all methods but RPBE": {"on_each_member's_sign": {"agree": 9, "disagree": 0}, "on_each_pair's_order": {"agree": 29, "disagree": 1, "too_close_to_tell": 6}}, "all methods": {"on_each_member's_sign": {"agree": 9, "disagree": 0}, "on_each_pair's_order": {"agree": 27, "disagree": 3, "too_close_to_tell": 6}}, "HSE06-D3(BJ) against r²SCAN+rVV10": {"on_each_member's_sign": {"agree": 9, "disagree": 0}, "on_each_pair's_order": {"agree": 33, "disagree": 0, "too_close_to_tell": 3}, "mean_difference": -0.108, "mean_absolute_difference_as_percent_of_the_mean_size": 23.4, "mean_absolute_difference_in_changes_between_members_as_percent_of_their_mean_size": 8.4}, "rev-vdW-DF2 against r²SCAN+rVV10": {"on_each_member's_sign": {"agree": 9, "disagree": 0}, "on_each_pair's_order": {"agree": 29, "disagree": 1, "too_close_to_tell": 6}, "mean_difference": 0.0656, "mean_absolute_difference_as_percent_of_the_mean_size": 14.2, "mean_absolute_difference_in_changes_between_members_as_percent_of_their_mean_size": 30.3}, "ωB97M-V against r²SCAN+rVV10": {"on_each_member's_sign": {"agree": 9, "disagree": 0}, "on_each_pair's_order": {"agree": 32, "disagree": 0, "too_close_to_tell": 4}, "mean_difference": 0.316, "mean_absolute_difference_as_percent_of_the_mean_size": 68.4, "mean_absolute_difference_in_changes_between_members_as_percent_of_their_mean_size": 11.8}, "RPBE against r²SCAN+rVV10": {"on_each_member's_sign": {"agree": 9, "disagree": 0}, "on_each_pair's_order": {"agree": 27, "disagree": 3, "too_close_to_tell": 6}, "mean_difference": 0.523, "mean_absolute_difference_as_percent_of_the_mean_size": 113.5, "mean_absolute_difference_in_changes_between_members_as_percent_of_their_mean_size": 39.3}}}, {"quantity": "the adsorption energy, in eV", "methods_and_checks": ["Plane-wave PAW DFT on slabs in the DFT code, with no zero-point terms. A learned potential proposed the structures, r²SCAN+rVV10 converged them, and any other method is a single point on those. This sort of step missed our check against measurements. Against 3 measured activation energies of hydrides' and HCl's sticking on Si(001) and Ge(001), with zero-point terms added and the lowest of our mechanisms for each, r²SCAN+rVV10 was off by 0.33 eV on average (98% of their mean size), and too low in each. On the same structures the error was 0.26 eV (77%) in HSE06-D3(BJ), 0.21 eV (62%) in rev-vdW-DF2, 0.19 eV (57%) in RPBE. An apparent activation energy of sticking is only a rough measure of the saddle's energy from the gas. RPBE has no dispersion term, so can put a state that dispersion binds, as it does a large adsorbed molecule, far too high. The methods' agreement is therefore also counted without it."], "members": [{"member": "AlAs, at two bonded surface atoms (bare Al and bare As)", "note": "Its own record lists a doubt.", "r²SCAN+rVV10": -0.82, "HSE06-D3(BJ)": -1.01, "rev-vdW-DF2": -0.67, "RPBE": -0.23, "ωB97M-V": -0.83}, {"member": "AlSb, at two bonded surface atoms (bare Al and bare Sb)", "note": "Its own record lists a doubt. Its reaction energy is for the product in which AsH₂ goes to the Sb atom and H to the Al atom, and its other values are for a path on which AsH₂ goes to the Al atom and H to the Sb atom.", "r²SCAN+rVV10": -0.79, "HSE06-D3(BJ)": -1.0, "rev-vdW-DF2": -0.64, "RPBE": -0.22, "ωB97M-V": -0.82}, {"member": "Al₀.₅Ga₀.₅As, at two bonded surface atoms (bare Ga and bare As)", "r²SCAN+rVV10": -0.67, "HSE06-D3(BJ)": -0.84, "rev-vdW-DF2": -0.52, "RPBE": -0.05, "ωB97M-V": -0.68}, {"member": "GaAs, at two bonded surface atoms (bare Ga and bare As)", "r²SCAN+rVV10": -0.66, "HSE06-D3(BJ)": -0.84, "rev-vdW-DF2": -0.5, "RPBE": -0.04, "ωB97M-V": -0.67}, {"member": "GaSb, at two bonded surface atoms (bare Ga and bare Sb)", "note": "Its reaction energy is for the product in which AsH₂ goes to the Sb atom and H to the Ga atom, and its other values are for a path on which AsH₂ goes to the Ga atom and H to the Sb atom.", "r²SCAN+rVV10": -0.63, "HSE06-D3(BJ)": -0.83, "rev-vdW-DF2": -0.47, "RPBE": -0.04, "ωB97M-V": -0.66}, {"member": "InAs, at two bonded surface atoms (bare In and bare As)", "r²SCAN+rVV10": -0.59, "HSE06-D3(BJ)": -0.75, "rev-vdW-DF2": -0.45, "RPBE": -0.03, "ωB97M-V": -0.62}, {"member": "InSb, at two bonded surface atoms (bare In and bare Sb)", "r²SCAN+rVV10": -0.55, "HSE06-D3(BJ)": -0.73, "rev-vdW-DF2": -0.43, "RPBE": -0.04, "ωB97M-V": -0.59}, {"member": "In₀.₅Ga₀.₅As, at two bonded surface atoms (bare Ga and bare As)", "r²SCAN+rVV10": -0.61, "HSE06-D3(BJ)": -0.77, "rev-vdW-DF2": -0.47, "RPBE": -0.06, "ωB97M-V": -0.64}, {"member": "In₀.₅Ga₀.₅P, at two bonded surface atoms (bare Ga and bare P)", "r²SCAN+rVV10": -0.65, "HSE06-D3(BJ)": -0.82, "rev-vdW-DF2": -0.52, "RPBE": -0.05, "ωB97M-V": -0.65}], "agreement": {"margin": 0.03, "all methods but RPBE": {"on_each_member's_sign": {"agree": 9, "disagree": 0}, "on_each_pair's_order": {"agree": 22, "disagree": 0, "too_close_to_tell": 14}}, "all methods": {"on_each_member's_sign": {"agree": 8, "disagree": 0, "too_close_to_tell": 1}, "on_each_pair's_order": {"agree": 14, "disagree": 0, "too_close_to_tell": 22}}, "HSE06-D3(BJ) against r²SCAN+rVV10": {"on_each_member's_sign": {"agree": 9, "disagree": 0}, "on_each_pair's_order": {"agree": 26, "disagree": 0, "too_close_to_tell": 10}, "mean_difference": -0.18, "mean_absolute_difference_as_percent_of_the_mean_size": 27.1, "mean_absolute_difference_in_changes_between_members_as_percent_of_their_mean_size": 20.2}, "rev-vdW-DF2 against r²SCAN+rVV10": {"on_each_member's_sign": {"agree": 9, "disagree": 0}, "on_each_pair's_order": {"agree": 25, "disagree": 0, "too_close_to_tell": 11}, "mean_difference": 0.144, "mean_absolute_difference_as_percent_of_the_mean_size": 21.8, "mean_absolute_difference_in_changes_between_members_as_percent_of_their_mean_size": 15.3}, "ωB97M-V against r²SCAN+rVV10": {"on_each_member's_sign": {"agree": 9, "disagree": 0}, "on_each_pair's_order": {"agree": 23, "disagree": 0, "too_close_to_tell": 13}, "mean_difference": -0.0211, "mean_absolute_difference_as_percent_of_the_mean_size": 3.2, "mean_absolute_difference_in_changes_between_members_as_percent_of_their_mean_size": 15.3}, "RPBE against r²SCAN+rVV10": {"on_each_member's_sign": {"agree": 8, "disagree": 0, "too_close_to_tell": 1}, "on_each_pair's_order": {"agree": 14, "disagree": 0, "too_close_to_tell": 22}, "mean_difference": 0.579, "mean_absolute_difference_as_percent_of_the_mean_size": 87.3, "mean_absolute_difference_in_changes_between_members_as_percent_of_their_mean_size": 41.0}}}, {"quantity": "the reaction energy, in eV", "methods_and_checks": ["Plane-wave PAW DFT on slabs in the DFT code, with no zero-point terms. A learned potential proposed the structures, r²SCAN+rVV10 converged them, and any other method is a single point on those. This sort of step missed our check against measurements. Against 3 measured activation energies of hydrides' and HCl's sticking on Si(001) and Ge(001), with zero-point terms added and the lowest of our mechanisms for each, r²SCAN+rVV10 was off by 0.33 eV on average (98% of their mean size), and too low in each. On the same structures the error was 0.26 eV (77%) in HSE06-D3(BJ), 0.21 eV (62%) in rev-vdW-DF2, 0.19 eV (57%) in RPBE. An apparent activation energy of sticking is only a rough measure of the saddle's energy from the gas. RPBE has no dispersion term, so can put a state that dispersion binds, as it does a large adsorbed molecule, far too high. The methods' agreement is therefore also counted without it."], "members": [{"member": "AlAs, at two bonded surface atoms (bare Al and bare As)", "note": "Its own record lists a doubt.", "r²SCAN+rVV10": -0.82, "HSE06-D3(BJ)": -1.01, "rev-vdW-DF2": -0.71, "RPBE": -0.28, "ωB97M-V": -0.84}, {"member": "AlSb, at two bonded surface atoms (bare Al and bare Sb)", "note": "Its own record lists a doubt. Its reaction energy is for the product in which AsH₂ goes to the Sb atom and H to the Al atom, and its other values are for a path on which AsH₂ goes to the Al atom and H to the Sb atom.", "r²SCAN+rVV10": -0.77, "HSE06-D3(BJ)": -0.95, "rev-vdW-DF2": -0.71, "RPBE": -0.24, "ωB97M-V": -0.81}, {"member": "Al₀.₅Ga₀.₅As, at two bonded surface atoms (bare Ga and bare As)", "r²SCAN+rVV10": -0.71, "HSE06-D3(BJ)": -0.88, "rev-vdW-DF2": -0.55, "RPBE": -0.09, "ωB97M-V": -0.71}, {"member": "GaAs, at two bonded surface atoms (bare Ga and bare As)", "r²SCAN+rVV10": -0.73, "HSE06-D3(BJ)": -0.91, "rev-vdW-DF2": -0.57, "RPBE": -0.1, "ωB97M-V": -0.73}, {"member": "GaSb, at two bonded surface atoms (bare Ga and bare Sb)", "note": "Its reaction energy is for the product in which AsH₂ goes to the Sb atom and H to the Ga atom, and its other values are for a path on which AsH₂ goes to the Ga atom and H to the Sb atom.", "r²SCAN+rVV10": -0.67, "HSE06-D3(BJ)": -0.85, "rev-vdW-DF2": -0.53, "RPBE": -0.04, "ωB97M-V": -0.7}, {"member": "InAs, at two bonded surface atoms (bare In and bare As)", "r²SCAN+rVV10": -0.69, "HSE06-D3(BJ)": -0.87, "rev-vdW-DF2": -0.56, "RPBE": -0.14, "ωB97M-V": -0.72}, {"member": "InSb, at two bonded surface atoms (bare In and bare Sb)", "r²SCAN+rVV10": -0.46, "HSE06-D3(BJ)": -0.65, "rev-vdW-DF2": -0.35, "RPBE": 0.04, "ωB97M-V": -0.54}, {"member": "In₀.₅Ga₀.₅As, at two bonded surface atoms (bare Ga and bare As)", "r²SCAN+rVV10": -0.71, "HSE06-D3(BJ)": -0.89, "rev-vdW-DF2": -0.57, "RPBE": -0.11, "ωB97M-V": -0.73}, {"member": "In₀.₅Ga₀.₅P, at two bonded surface atoms (bare Ga and bare P)", "r²SCAN+rVV10": -0.98, "HSE06-D3(BJ)": -1.16, "rev-vdW-DF2": -0.85, "RPBE": -0.36, "ωB97M-V": -0.98}], "agreement": {"margin": 0.03, "all methods but RPBE": {"on_each_member's_sign": {"agree": 9, "disagree": 0}, "on_each_pair's_order": {"agree": 25, "disagree": 0, "too_close_to_tell": 11}}, "all methods": {"on_each_member's_sign": {"agree": 8, "disagree": 1}, "on_each_pair's_order": {"agree": 25, "disagree": 1, "too_close_to_tell": 10}}, "HSE06-D3(BJ) against r²SCAN+rVV10": {"on_each_member's_sign": {"agree": 9, "disagree": 0}, "on_each_pair's_order": {"agree": 29, "disagree": 0, "too_close_to_tell": 7}, "mean_difference": -0.181, "mean_absolute_difference_as_percent_of_the_mean_size": 24.9, "mean_absolute_difference_in_changes_between_members_as_percent_of_their_mean_size": 4.1}, "rev-vdW-DF2 against r²SCAN+rVV10": {"on_each_member's_sign": {"agree": 9, "disagree": 0}, "on_each_pair's_order": {"agree": 27, "disagree": 0, "too_close_to_tell": 9}, "mean_difference": 0.127, "mean_absolute_difference_as_percent_of_the_mean_size": 17.4, "mean_absolute_difference_in_changes_between_members_as_percent_of_their_mean_size": 22.9}, "ωB97M-V against r²SCAN+rVV10": {"on_each_member's_sign": {"agree": 9, "disagree": 0}, "on_each_pair's_order": {"agree": 25, "disagree": 0, "too_close_to_tell": 11}, "mean_difference": -0.0244, "mean_absolute_difference_as_percent_of_the_mean_size": 3.4, "mean_absolute_difference_in_changes_between_members_as_percent_of_their_mean_size": 18.8}, "RPBE against r²SCAN+rVV10": {"on_each_member's_sign": {"agree": 8, "disagree": 1}, "on_each_pair's_order": {"agree": 29, "disagree": 1, "too_close_to_tell": 6}, "mean_difference": 0.58, "mean_absolute_difference_as_percent_of_the_mean_size": 79.8, "mean_absolute_difference_in_changes_between_members_as_percent_of_their_mean_size": 38.7}}}]}